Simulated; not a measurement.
{"formula": "GdCrVO6", "space_group": "Cc", "property": "band gap", "method": {"name": "HSE06, without phonons or spin–orbit coupling", "program": "dft", "known_error": "In our tests on 44 magnetic insulators of 3d metals, HSE06 missed the measured gap, mostly an edge of absorption, by 0.7 eV on average, and was usually too wide."}, "notes": ["HSE06 with spin–orbit coupling isn't set up here for magnets.", "Coordinates of k are in the reciprocal axes of the conventional cell.", "The remaining notes are on the crystal's structure and ground state.", "r²SCAN+U can choose the wrong magnetic order, or give one to a crystal that really has none.", "With a U, an order of the d orbitals can distort a crystal far more than it really does."], "structure": {"cell": {"a": 4.918, "b": 8.698, "c": 9.875, "beta": 91.35}, "sites": [["Gd", "4a", 0, 0.0025, 0], ["Cr", "4a", 0.0032, 0.338, 0.2686], ["V", "4a", 0.0151, 0.3317, 0.7399], ["O", "4a", 0.1413, 0.4955, 0.6521], ["O", "4a", 0.1912, 0.179, 0.155], ["O", "4a", 0.1936, 0.1885, 0.6468], ["O", "4a", 0.3089, 0.3159, 0.8671], ["O", "4a", 0.3287, 0.3104, 0.3609], ["O", "4a", 0.377, 0.0055, 0.8624]], "relaxed_in": "r²SCAN+U (U = 1 eV on Cr and 1 eV on V)", "starting_structure": "a calculated one from the Open Quantum Materials Database"}, "values": {"band_gap_eV": 2.45, "gap_type": "direct", "valence_top_at": "zone-boundary point k = (0.5, 0.5, −0.5)", "conduction_bottom_at": "zone-boundary point k = (0.5, 0.5, −0.5)", "least_direct_gap_eV": 2.45, "band_gap_with_spin_orbit_eV": null, "sizes_of_the_largest_moments_within_atomic_spheres_μB": {"Gd": 6.87, "Cr": 1.62}}, "ground_state": {"method": "r²SCAN+U", "program": "dft", "energy_above_hull_meV_per_atom": 139, "band_gap_eV": 0.93, "magnetic_order": "ferromagnetic"}, "notes_on_the_results": {"notes": ["Both edges belong to the majority spin.", "The remaining notes are on the crystal's structure and ground state.", "The crystal's relaxation began in space group P-31c with 18 atoms in the primitive cell, and didn't keep that symmetry."]}, "run_times": {"this_property": ["HSE06 single point with band energies (18 atoms, 45 k-points, bands at 6 k-points, spin-polarised): 1.9 min on 16 vCPUs (Intel Xeon)."]}}